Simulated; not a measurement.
{"subject": "Segregation of N to the coincidence interface of Rh(111) with Ta-terminated WC-type TaN(0001)", "series": ["Guests at the coincidence interface of Rh(111) with Ta-terminated WC-type TaN(0001), in which the guest changes", "N at the interfaces of Rh (fcc), in which the other material or the faces that meet changes"], "method": "Plane-wave PAW r²SCAN, at a cutoff of 510 eV, with no spin–orbit coupling, zero-point energy or entropy. The periodic cell has 187 sites and one guest for every 1.00 nm² of the interface, 10.7 Å from its images. Its size is fixed, and its second interface, whose atoms are held, is 13.3 Å away across the Rh. The learned potential PET-MAD proposed forms at the interface from 72 starts. r²SCAN relaxed 7 of those forms, mostly the likeliest to be lowest. The perfect crystal, in a cell of 108 sites, was searched likewise. The starts had the guest both on sites and in holes, and an atom that it replaces goes to the perfect crystal. A guest beside a vacancy wasn't tried, and a large one may lie lower there. Nor was it tried on the sites of the TaN or inside that, where it may lie lower. Relaxations ran to 0.015 eV/Å, looser than the program's default, on 4 k-points with a Gaussian smearing of 0.25 eV. Each energy is a single point on 25 k-points, at a smearing of 0.15 eV, with a search for lower electronic states, extrapolated to no smearing. In those the program solves a few k-points and interpolates to the rest, which isn't its default, and the search's trials take a coarser mesh. The other cells' meshes are about as dense. The other methods are such single points on r²SCAN's lowest structures, scaled to their own volume of Rh: PBEsol (480 eV, lengths × 0.9943) and RPBE (480 eV, lengths × 1.0142). Neighbours are an element's atoms up to 1.25 times as far as its nearest. A segregation energy is a form's energy less that of the guest's lowest form in the perfect crystal, so a negative one means that the interface binds it. Whether the guest would dissolve or precipitate isn't tested.", "known_errors": "In our tests on 6 cases at interfaces, twice the area moved the lowest segregation energy by 0.04 eV on average (8% of the mean size, and at most 0.11 eV), and the change in the work of separation by 0.07 eV on average (8% of the mean size, and at most 0.18 eV). Harder searches on other potentials found a form over 0.05 eV lower, in the bulk or at the interface, in none of 20 random cases, and on the faces in 4 of 20. None of those tests had a compound wire or SiO2. ", "lab_check": "Too few measurements could be compared to pass or fail our segregation energies at interfaces. Against the only one, a loosely measured enthalpy at Al's interface with Al₂O₃, r²SCAN bound the guest too weakly, by 57% of the measured size.", "clean_interface": {"method": "r²SCAN", "surface_cells_of_wire_and_partner": [16, 13], "angle_between_their_shortest_lattice_vectors_deg": 13.9, "wire_strain_percent": 0, "partner_principal_strains_percent": [1.5, 1.5], "wire_thickness_A": 13.3, "partner_thickness_A": 10.9, "wire_atoms_in_a_full_layer": 16, "wire_atoms_added_at_the_interface": 0, "wires_outer_layers": [{"atoms": 16, "spacing_from_the_partners_first_layer_A": 2.23}], "pairs_across_the_interface": {"Rh-N": {"shortest_A": 3.6}, "Rh-Ta": {"shortest_A": 2.46, "within_3.74_A": {"pairs_per_nm2": 54.0, "mean_A": 2.97}}}, "work_of_separation_J_m2": 5.8, "work_of_parting_one_layer_within_the_wire_J_m2": 3.48, "found_by": "learned potentials' searches over translations and the number of the wire's atoms, with the lowest forms relaxed in r²SCAN. The orientation and termination were chosen, and the interface was kept sharp."}, "in_the_perfect_crystal": [{"form": "interstitial", "r²SCAN": {"nearest_site_of_the_clean_cell_A": 1.9, "guest_to_neighbours_A": {"Rh": [2.0, 2.0, 2.0, 2.0, 2.0, 2.0]}, "guest_Voronoi_volume_A3": 8.0, "largest_move_of_the_host_A": 0.1, "guest_Bader_charge_e": -0.91}}, {"form": "interstitial", "r²SCAN": {"nearest_site_of_the_clean_cell_A": 1.64, "guest_to_neighbours_A": {"Rh": [1.86, 1.86, 1.86, 1.86]}, "guest_Voronoi_volume_A3": 9.7, "largest_move_of_the_host_A": 0.22, "guest_Bader_charge_e": -0.8, "above_the_lowest_eV": 0.11}}], "at_the_interface": [{"form": "interstitial, 0.3 Å from the plane, towards the TaN", "such_places_per_nm2": 1.0, "r²SCAN": {"nearest_site_of_the_clean_cell_A": 1.95, "guest_to_neighbours_A": {"Ta": [2.05, 2.05, 2.05], "Rh": [2.25, 2.26, 2.26]}, "guest_Voronoi_volume_A3": 10.4, "largest_move_of_the_host_A": 0.12, "guest_Bader_charge_e": -1.45, "segregation_energy_eV": -2.34}}, {"form": "interstitial, on the plane", "such_places_per_nm2": 3.0, "r²SCAN": {"nearest_site_of_the_clean_cell_A": 1.78, "guest_to_neighbours_A": {"Rh": [2.03, 2.06, 2.25], "Ta": [2.04, 2.07, 2.08], "N": [2.61]}, "guest_Voronoi_volume_A3": 9.5, "largest_move_of_the_host_A": 0.3, "guest_Bader_charge_e": -1.36, "segregation_energy_eV": -1.86}}, {"form": "interstitial, 0.4 Å from the plane, towards the TaN", "such_places_per_nm2": 3.0, "r²SCAN": {"nearest_site_of_the_clean_cell_A": 1.78, "guest_to_neighbours_A": {"Ta": [1.99, 2.0, 2.06], "Rh": [2.06, 2.19]}, "guest_Voronoi_volume_A3": 10.0, "largest_move_of_the_host_A": 0.23, "guest_Bader_charge_e": -1.43, "segregation_energy_eV": -1.83}}, {"form": "interstitial, 0.5 Å from the plane, towards the TaN", "such_places_per_nm2": 3.0, "r²SCAN": {"nearest_site_of_the_clean_cell_A": 1.77, "guest_to_neighbours_A": {"Ta": [1.96, 1.99, 1.99], "Rh": [2.03]}, "guest_Voronoi_volume_A3": 10.3, "largest_move_of_the_host_A": 0.27, "guest_Bader_charge_e": -1.43, "segregation_energy_eV": -1.65}}, {"form": "interstitial, 0.6 Å from the plane, towards the TaN", "such_places_per_nm2": 3.0, "r²SCAN": {"nearest_site_of_the_clean_cell_A": 1.75, "guest_to_neighbours_A": {"Ta": [1.93, 1.95, 1.96], "Rh": [1.98], "N": [2.64, 2.69, 2.7]}, "guest_Voronoi_volume_A3": 10.1, "largest_move_of_the_host_A": 0.23, "guest_Bader_charge_e": -1.44, "segregation_energy_eV": -1.57}}, {"form": "interstitial, on the plane", "such_places_per_nm2": 3.0, "r²SCAN": {"nearest_site_of_the_clean_cell_A": 1.79, "guest_to_neighbours_A": {"Rh": [1.99, 2.04, 2.2], "Ta": [2.04, 2.05, 2.12], "N": [2.63]}, "guest_Voronoi_volume_A3": 8.9, "largest_move_of_the_host_A": 0.21, "guest_Bader_charge_e": -1.39, "segregation_energy_eV": -1.45}}], "lowest_form": {"segregation_energy_eV": {"r²SCAN": -2.34, "PBEsol": -2.1, "RPBE": -2.09}, "agreement": "The methods agree on the sign. In r²SCAN, PBEsol and RPBE the interface binds the guest. They span 0.25 eV, or 11% of the largest."}, "cohesion": {"method": "The cell is parted between its two materials by 13 Å of vacuum, with a dipole correction, and relaxed. The change in the work of separation is the guest's energy on the faces less that in its lowest form at the interface (Rice and Wang's measure), so a positive one strengthens it and a negative one embrittles it. This is ideal brittle parting, with no plasticity, and it matters only as far as the guest gathers there. r²SCAN relaxed 4 of the potential's forms on the faces. The two materials stay joined at the cell's second interface.", "lab_check": "This sort missed its lab check, of the sign of a guest's effect on adhesion. With the guest in the lowest form that counted on either face, r²SCAN (in some cases r²SCAN+rVV10) had the right sign in 12 of 13 cases where it lowers a measured adhesion, and in 6 of 11 where it raises one (3 of 11 before we found values on oxides' faces unsound, and stopped counting them). With the guest kept on the wire's face those were 9 of 13 and 9 of 11. Most of the measurements are loose, and a bare face can be far more reactive than a real one.", "doubts": ["Some of these results are doubtful; see the notes after them."], "with_the_guest_on_the_face_of_the_wire": {"form": "added, 1.1 Å beyond the outermost plane of the face of Rh", "r²SCAN": {"guest_to_neighbours_A": {"Rh": [1.88, 1.88, 1.89]}, "largest_move_of_the_host_A": 0.1, "guest_Bader_charge_e": -0.72, "change_in_work_function_eV": 0.09, "segregation_energy_eV": -2.24}, "change_in_work_of_separation_eV_per_guest": {"r²SCAN": 0.1, "PBEsol": -0.12, "RPBE": -0.09}, "at_this_coverage": {"r²SCAN": {"J_m2": 0.02, "percent_of_the_clean_work": 0.3}}, "agreement": "The methods disagree on the sign. In PBEsol and RPBE it lowers the work of this parting, which isn't the easiest. In r²SCAN it raises the work of this parting, which isn't the easiest. They span 0.22 eV, or 183% of the largest."}, "with_the_guest_on_the_face_of_the_other_material": {"form": "added, 1.1 Å beyond the outermost plane of the face of TaN", "r²SCAN": {"guest_to_neighbours_A": {"Ta": [2.02, 2.02, 2.02], "N": [2.63]}, "largest_move_of_the_host_A": 0.06, "guest_Bader_charge_e": -1.49, "change_in_work_function_eV": 0.01, "segregation_energy_eV": -4.68}, "change_in_work_of_separation_eV_per_guest": {"r²SCAN": -2.35, "PBEsol": -2.29, "RPBE": -2.4}, "at_this_coverage": {"r²SCAN": {"J_m2": -0.38, "percent_of_the_clean_work": -6.5}}, "agreement": "The methods agree on the sign. In r²SCAN, PBEsol and RPBE it lowers the work of separation of the interface. They span 0.11 eV, or 5% of the largest."}, "notes_on_the_results": {"doubts": ["In r²SCAN, on the faces, the cell without the guest is magnetic, which may be an artefact.", "The clean Rh parts more easily within itself, so this isn't where the joint would break, and its own atoms may also gain by staying on the other face."]}}, "structure": {"about": "The lowest form at the interface, relaxed in r²SCAN, in Å, from the guest outwards. The interface is normal to z.", "cell": [[10.749, 0.0, 0.0], [-5.375, 9.309, 0.0], [-5.375, 3.103, 24.189]], "atoms": "N 0.00 0.00 0.00; Ta -1.83 0.46 0.81; Ta 0.51 -1.82 0.81; Ta 1.31 1.35 0.81; Rh -1.32 0.84 -1.62; Rh 1.39 0.72 -1.62; Rh -0.07 -1.56 -1.63; N -0.43 1.69 2.30; N -1.25 -1.22 2.30; N 1.68 -0.47 2.30; Rh -2.72 -1.44 -1.40; Rh 2.60 -1.64 -1.40; Rh 0.11 3.07 -1.40; Ta -0.88 3.33 0.85; Ta 3.33 -0.91 0.85; Ta -2.45 -2.43 0.85; Rh 0.04 1.57 -3.76; Rh 1.34 -0.82 -3.76; Rh -1.38 -0.76 -3.76; Ta 1.23 1.20 3.71; Ta -1.65 0.47 3.71; Ta 0.42 -1.67 3.71; N -3.34 0.95 2.35; N 2.49 2.42 2.35; N 0.85 -3.37 2.35; Rh -3.92 0.90 -1.30; Rh 2.74 2.95 -1.30; Rh 1.18 -3.85 -1.30; Rh -2.66 3.21 -1.34; Rh -1.45 -3.90 -1.34; Rh 4.11 0.70 -1.34; Ta -3.77 2.60 0.89; Ta -4.62 -0.26 0.85; Ta 2.09 4.13 0.85; Ta 2.54 -3.88 0.85; Rh -2.67 1.59 -3.66; Rh 2.71 1.51 -3.66; Rh -0.05 -3.11 -3.66; Ta -0.83 3.34 3.73; Ta -2.47 -2.39 3.73; Ta 3.31 -0.95 3.73; N 0.41 4.54 2.31; N -4.13 -1.92 2.31; N 3.73 -2.62 2.31; N -2.50 3.81 2.34; N -2.05 -4.07 2.34; N 4.55 0.26 2.34; N -0.42 1.66 5.16; N 1.65 -0.47 5.16; N -1.23 -1.19 5.16; Rh 4.01 -0.82 -3.64; Rh -1.30 3.88 -3.64; Rh -2.72 -3.07 -3.64; Rh 1.38 3.90 -3.66; Rh 2.68 -3.14 -3.66; Rh -4.06 -0.76 -3.66; Rh 5.34 -1.57 -1.36; Rh 4.06 -3.90 -1.36; Ta 2.07 4.06 3.74; Ta -4.55 -0.24 3.74; Ta 2.49 -3.82 3.74; Ta -3.72 2.62 3.75; Rh 0.00 0.00 -5.91; N -3.30 0.94 5.17; N 2.47 2.39 5.17; N 0.84 -3.33 5.17; Ta 5.37 -3.10 0.84; Rh -5.37 3.10 -1.25; Rh -1.35 2.33 -5.87; Rh 2.69 0.00 -5.87; Rh -1.34 -2.33 -5.87; Rh -2.71 0.02 -5.87; Rh 1.37 2.34 -5.87; Rh 1.34 -2.36 -5.87; N -5.37 3.10 2.37; Rh -5.37 1.55 -3.61; Rh -4.03 3.88 -3.61; Ta 1.23 1.20 6.61; Ta -1.65 0.47 6.61; Ta 0.42 -1.67 6.61; N 0.41 4.53 5.17; N -4.13 -1.91 5.17; N 3.72 -2.62 5.17; N -2.48 3.82 5.17; Ta -6.61 1.97 0.89; Rh 5.37 -3.10 -3.65; Ta 5.38 -3.10 3.73; Ta -0.83 3.34 6.61; Ta 3.31 -0.95 6.61; Ta -2.47 -2.39 6.61; Rh 4.02 -2.33 -5.83; Rh -4.05 2.33 -5.83; Rh 4.04 2.34 -5.83; Rh 0.00 -4.67 -5.83; Ta -5.74 4.74 0.89; Ta -6.62 1.91 3.75; Rh 6.72 -3.84 -1.36; Rh 5.36 0.02 -5.83; Rh 2.68 -4.68 -5.83; Ta -3.72 2.62 6.60; Ta -4.55 -0.25 6.61; N -6.20 0.24 5.17; N -5.37 3.10 5.17; Rh -1.36 0.77 -8.06; Rh 1.35 0.79 -8.06; Rh 0.01 -1.56 -8.06; N -0.44 1.66 8.03; N -1.22 -1.21 8.03; N 1.66 -0.45 8.03; Ta -5.78 4.77 3.75; Rh -6.72 3.88 -3.61; Rh 2.70 -1.54 -8.03; Rh -0.02 3.10 -8.03; Rh -2.68 -1.57 -8.03; N -3.32 0.94 8.00; N 2.48 2.41 8.00; N 0.85 -3.35 8.00; Rh -2.71 3.09 -8.04; Rh 4.04 0.80 -8.04; Rh 2.70 3.11 -8.04; Rh -4.04 0.78 -8.04; Rh -1.32 -3.90 -8.04; Rh 1.35 -3.89 -8.04; Ta 5.37 -3.10 6.61; Ta -2.89 5.49 6.61; Rh 6.72 -2.32 -5.83; Rh 5.38 -4.66 -5.83; N -2.50 3.81 8.00; N 0.40 4.53 8.02; N -4.13 -1.92 8.02; N 3.72 -2.62 8.02; Ta -6.62 1.91 6.60; Ta 1.22 1.28 9.50; Ta -1.72 0.42 9.50; Ta 0.50 -1.70 9.50; Rh 4.02 -3.88 -8.00; Rh 5.38 -1.54 -8.00; Ta -5.78 4.78 6.60; Ta -0.90 3.31 9.49; Ta -2.42 -2.44 9.49; Ta 3.32 -0.88 9.49; N -5.37 3.10 7.98; N -6.20 0.26 8.00; Rh -5.37 3.10 -8.07; Rh -0.03 1.54 -10.24; Rh -1.31 -0.80 -10.24; Rh 1.35 -0.74 -10.24; N -7.44 5.25 5.17; Ta -3.77 2.59 9.47; Ta -4.59 -0.24 9.49; Rh -2.69 1.51 -10.24; Rh 2.65 1.58 -10.24; Rh 0.04 -3.09 -10.24; Rh 2.71 -3.05 -10.20; Rh 4.04 -0.72 -10.19; Rh 8.09 -4.65 -5.83; Rh 6.73 -3.89 -8.00; Ta -2.87 5.45 9.49; Ta 5.38 -3.10 9.47; Ta -8.69 4.06 6.61; Rh 1.34 -5.42 -10.25; Rh 5.39 1.55 -10.25; Ta -6.63 1.97 9.47; Rh 5.38 -3.10 -10.13; Rh -1.24 0.86 11.87; Rh 1.37 0.64 11.87; Rh -0.13 -1.51 11.87; Ta -5.73 4.75 9.47; N -7.42 5.24 8.00; Rh 0.14 3.11 11.73; Rh -2.76 -1.44 11.73; Rh 2.63 -1.67 11.73; Rh 3.98 -5.45 -10.19; Rh 6.76 -0.82 -10.20; Rh -3.89 0.90 11.66; Rh -2.62 3.23 11.67; Rh -1.30 5.44 11.67; Rh -5.39 -1.60 11.67; Rh -5.37 3.10 11.60; Rh 6.66 -5.44 -10.20; Rh 8.11 -3.14 -10.19; Rh -6.64 0.66 11.67; Ta -8.66 4.10 9.49; Rh -4.20 5.49 11.66; Rh -8.02 2.92 11.66; Rh -6.86 5.42 11.67; Rh 9.40 -5.44 -10.26; Rh -9.44 5.47 11.67"}, "run_times": ["relaxations with the learned potential PET-MAD, which propose the guest's sites, 3 runs (108 to 187 atoms): 52 to 518 s each on 16 vCPUs (AMD EPYC, Intel Xeon).", "r²SCAN relaxation, 4 runs (108 to 109 atoms): 135 to 233 s each on 8 vCPUs (AMD EPYC).", "r²SCAN single point, with a search for lower electronic states, in the DFT code, 8 runs (108 to 188 atoms): 35 to 147 s each on one H200.", "PBEsol stresses of the perfect crystal, for its lattice, in the DFT code (1 atoms): 6 s on 16 vCPUs (AMD EPYC).", "PBEsol single point, with a search for lower electronic states, in the DFT code, 2 runs (108 to 109 atoms): 24 to 25 s each on one H100.", "RPBE stresses of the perfect crystal, for its lattice, in the DFT code (1 atoms): 5 s on 16 vCPUs (AMD EPYC).", "RPBE single point, with a search for lower electronic states, in the DFT code, 8 runs (108 to 188 atoms): 23 to 84 s each on one H200.", "r²SCAN relaxation, 7 runs (187 to 188 atoms): 17 to 108 s each on one H200.", "r²SCAN relaxation, 8 runs (187 to 188 atoms): 559 to 1,249 s each on 16 vCPUs (AMD EPYC, Intel Xeon).", "r²SCAN single point, with a search for lower electronic states, in the DFT code, 6 runs (188 atoms): 2,352 to 3,133 s each on 16 vCPUs (AMD EPYC, Intel Xeon).", "PBEsol single point, with a search for lower electronic states, in the DFT code, 6 runs (187 to 188 atoms): 41 to 70 s each on one H200."]}